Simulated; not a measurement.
{"film": "Mo", "face": "Mo(110)", "precursor": "MoOF4", "co_reactants": ["CH3CH2OH"], "about": "A calculated cycle of thermal atomic layer deposition (ALD), in growth on one face of the film itself, so it says nothing of nucleation on another material. Its values are calculated, and use a measurement only where they say so. The precursor and the process may never have been tried, and volatility wasn't calculated. * marks an adsorbed species, (g) a gas and (s) a solid. Formulas show which atoms are joined, and no multiple bonds.", "caveat": "In rev-vdW-DF2's tests of this slab with Cl, CO and an adatom, a finer k-mesh than the energies' moved an energy of adsorption by up to 0.03 eV (1.5%), a wider cell (where the site was the same) by 0.02 eV (0.8%), and more held layers by 0.02 eV (0.9%), where the percentages are of those energies' mean size.", "series": ["Thermal ALD on Mo(110) with CH3CH2OH, in which the metal's precursor changes", "Thermal ALD on Mo(110) from MoOF4, in which the co-reactant changes", "Thermal ALD from MoOF4 and CH3CH2OH, in which the film or its face changes"], "conditions": "MoOF4 at 10 Pa for 2 s, then CH3CH2OH at 100 Pa for 10 s, each followed by 5 s in vacuum.", "method": {"slab": "The slab was cut from the crystal at rev-vdW-DF2's lattice (a = 3.149 Å), and is 6.7 Å thick, with its lowest 50% of atoms held.", "dft": "Plane-wave PAW DFT in our DFT code. Each adsorbed fragment and each step was calculated alone on a slab about 11 to 14 Å wide. Learned potentials proposed poses and paths, and rev-vdW-DF2 gave the structures and the adsorbates' harmonic vibrations. r²SCAN+rVV10, optB88-vdW and RPBE are single points on those. optB88-vdW is close kin to rev-vdW-DF2, so their agreement shows little. RPBE has no dispersion, and can leave a molecule unbound on those structures, which acts as a false barrier to its landing, so its kinetics means little for bulky precursors.", "network": "The steps were listed by rule: the loss of each ligand, the scissions of small fragments, chosen transfers of H and of ligands, and the ways to volatile products. A step outside that list may be faster. A metal complex or silane that any of our cycles doses is taken only in the pose in which it lands, even where a step makes it on the face. Some have a form that is lower by 0.2 to about 2 eV, so such a step can be far too slow. A larger ligand breaks down only by the one or two routes that a rough search with the learned potential PET-MAD found easiest, and takes H in one order. That choice matters: for one Ru precursor, adding other cycles' carbon fragments cut the growth 7 to 600 times, and the precursor's own deposition thousands of times.", "rates": "Harmonic transition-state theory, on the adsorbates' own modes less a saddle's lowest, with those under 50 cm⁻¹ raised to that, and ideal gases with their full entropy. There's no tunnelling, and equivalent paths count once. Diffusion and a molecule's landing in its adsorbed state are assumed to have no barrier. An atom joins or leaves a solid, with no barrier, as a bare adatom. On a flat face a lone one usually lies well above the solid, so the last ligand may leave more easily at a real step or island. A metal atom can also do so with one of the face's O, as at a kink, and in a further run with one halogen. Either can give etching, which may or may not be real. Where DFT's layers of a compound film's own elements, or of Al or Zn, gather into islands, atoms also pass straight between those and the solids, which can speed etching as well as growth, though a step's values are a lone adatom's. Other atoms first have to leave theirs.", "simulation": "Our own mean-field rate equations, with 15 sites a nm² and nothing fitted to measurements, ran from the clean face for up to 100 cycles. Residues can go on building up for thousands, so even a growth that isn't marked as still changing may later fall, or stop. By-products never return, one with a metal, Si or B but no C or H leaves no faster than its vapour pressure in that functional allows (where it isn't also a reactant, and the calculated solids and 100 Pa of O2 can make it up; RPBE's is often many powers of ten above the others', and can give false etching), and the face keeps its structure. In a cycle, residues stay on top and block the face, and a solid that their chemical potentials favour is only noted. The precursor was also run by itself, on the steps that all its cycles on this face share, and once more with its metal's carbides, nitrides, oxides and phosphides free to grow and one atomic layer of the film within reach. Any carbon of its own can also become graphite, with no barrier, in a third such run, and in no other. In those three its own O, and its N except on a nitride, are crowded as its other fragments are. No other solid has a surface of its own, so the model can miss the growth of an oxide that ends a real window. The cycles ended sooner only where they repeated exactly, or were very slow to integrate. Any others are marked as still changing if their deposit varied by over 5% plus 0.005 atoms a nm² in the last 30, unless they swing. A swing's mean can depend on the time steps. Bare foreign adatoms that are under 1e-20 a site name no solid, unless the face also holds islands of them, or bare carbon chains.", "crowding": "A fragment's binding weakens as in DFT's layers of it, or of one with the same two or more atoms other than H, and steeply beyond the densest, which a small cell can make too sharp for a large ligand. Any other, and NH3, is raised by the layer's spreading pressure times its van der Waals footprint, and if it's volatile by at most its binding. Any attraction in DFT's layers is left out, unless single atoms gather into islands. A gas with a calculated vapour pressure counts as volatile above 1e-4 Pa, a sharp switch that can itself start or stop the growth. Only this cycle's own layers lend their curves, so another cycle on this face may crowd the same fragment differently. A molecule that may lie on top of the layer takes almost no room, so one that evaporates slowly can pile up past a layer. A metal complex's saddle is raised as its reactants are, and any other by the mean of its two sides. There are no hydrogen bonds between unlike species, so NH3 and H2O are hindered too much. In 5678 of our rev-vdW-DF2 calculations of a fragment or a saddle in a layer of another, made after this rule was chosen, the mean rise was 0.52 eV, and 0.80 eV by this rule, whose mean error was 0.50 eV (77% of the rises' mean size). 40% of those layers were of O, CO, Cl or F, and 75% on pure metals. A full layer can jam, since a step's products need their whole size in it, which can give a false lack of growth. Growth can be very sensitive to those sizes: making one residue 7% smaller cut one cycle's a hundredfold, and giving fragments that differ only in H their own sizes, in place of one, moved some onsets by over 200 K, in several functionals alike. The model also assumes that H crowds only H, that bare metal atoms crowd only each other, that a co-reactant's own O, N, halogen, Si, B, Al or Zn species crowd only each other (but for O beside a halide or oxide precursor), and that all the rest crowd each other. In DFT's layers those groups do crowd each other. The assumption stands in for a real layer's defects and for reactions on top of it, so the groups' amounts can add up to more than a real face holds. One further run has a single group. Where a layer was calculated in two cells, and its lone fragment binds more strongly in the wider one than in the narrower, that gain is left out, as is any smaller repulsion."}, "checks_against_measurements": ["This model missed our pass mark against published processes (70% of each outcome right, and temperatures within 50 K, better than guessing their median and 75% in order). So did an earlier version, whose cases guided its changes. It ran at its own doses, on flat faces, and is fitted to no case, but wasn't built blind to any. Growth counted, self-limited or not, at any temperature that the paper tried, unless one foreign solid stayed favoured. The figures are rev-vdW-DF2's. Its new cases are too few for a pass. Of 6 processes that grew the metal, it grew it in 3, but all of those are just old cases with one more dose. In 6 that grew an oxide or a nitride, it grew no metal, but nothing else either. For 7 precursors, its temperatures of decomposition were a mean 219 K from the published ones (42% of the absolute temperature; +162 K with its sign), or 120 K (23%; +40 K) if their carbon can become graphite, against 85 K for guessing their median. Many of the published ones are only upper bounds, and one is disputed. On the old cases, which are no test of the changes, it grew the metal in 19 of the 24 that did (RPBE in 4, and rev-vdW-DF2 in 2 if every adsorbate crowds every other), and wrongly in 3 of the 11 that didn't. It was off by 78 K (16%; +58 K) in 18 lowest reported temperatures of growth, against 47 K for guessing, and by 267 K (50%; +255 K) in 8 of decomposition, or 126 K (24%; +37 K) with graphite, against 86 K. Temperatures outside 50 to 650 °C count as those ends, and without graphite 9 of the 15 precursors didn't decompose below 650 °C. Most of the processes that grew the metal burn the ligands of Ru, Rh or Ir, and none confirms the model's growth from a chloride, or of a silicide or an aluminide.", "Against the tabulated enthalpies of 26 whole reactions of 12 precursors (halides, carbonyls and RuO₄), for each molecule of precursor, the mean absolute error was 1.57 eV (47% of the mean size) in rev-vdW-DF2, 1.59 (47%) in r²SCAN+rVV10, 1.94 (57%) in optB88-vdW and 1.76 (52%) in RPBE. Every one was too far uphill in every method, so the methods' spread doesn't show this error. VASP repeated three of them in all but RPBE, and was a further 0.05 to 0.36 eV uphill (2% to 13% of the error). In rev-vdW-DF2, 93 differences between them of over 0.3 eV (5.1 on average) were 15% off, and 95% had the right sign. So rev-vdW-DF2 missed our pass mark (0.5 eV and 15%). For 3 that burn two precursors' ligands, the mean absolute error was 5.53 eV (8.9% of the mean size) in rev-vdW-DF2, 4.46 (7.1%) in r²SCAN+rVV10, 5.67 (9.1%) in optB88-vdW and 4.88 (7.8%) in RPBE. So rev-vdW-DF2 missed our pass mark (the same).", "Against 15 barriers of small molecules on Ru, Rh, Ir and NiAl, derived from measurements (three are those of functionals that match molecular beams, one of them RPBE), the mean absolute error was 0.41 eV (46% of the mean size) in rev-vdW-DF2, 0.50 (55%) in r²SCAN+rVV10, 0.35 (39%) in optB88-vdW and 0.16 (18%) in RPBE. On average rev-vdW-DF2 put the 7 from the gas 0.56 eV (77%) too low, the 5 splittings on the surface 0.29 eV (31%) too low and the 3 recombinations 0.28 eV (22%) too high. In rev-vdW-DF2, 29 differences between them of over 0.2 eV (0.87 on average) were 58% off, and 86% had the right sign. So rev-vdW-DF2 missed our pass mark (0.2 eV and 25%, with differences under 50% off and 85% right in sign). RPBE met it. Trends between faces are barely tested. No measured case had a halogen, a precursor or a large ligand, or was on Mo or a silicide.", "Against 9 binding energies of H, O and small molecules on Ru, Rh and Ir, derived from measurements, the mean absolute error was 0.33 eV (29% of the mean size) in rev-vdW-DF2, 0.49 (43%) in r²SCAN+rVV10, 0.33 (29%) in optB88-vdW and 0.29 (25%) in RPBE. In rev-vdW-DF2, all of them were too strong. RPBE's error is mostly that of NH₃ and two alkanes, which it binds too weakly or not at all. In rev-vdW-DF2, 7 differences between them of over 0.2 eV (0.61 on average) were 25% off, and 100% had the right sign. So rev-vdW-DF2 missed our pass mark (0.2 eV and 25%, with differences under 50% off and 85% right in sign). Trends between faces are barely tested. No measured case had a halogen, a precursor or a large ligand, or was on Mo or a compound."], "this_network": {"fragments": 71, "steps": {"with a saddle": 131, "with no saddle on their lowest proposed path": 2, "with an estimated top": 3, "dropped, since a fragment of theirs falls apart by itself": 1}, "layers": 11}, "how_steps_are_given": "Each functional's list is the reaction energy and the barrier (electronic, in eV), and log10 of the rate constant per second at 200, 300 and 400 °C. All are for the bare face, and count from reactants that lie apart, so crowding changes them. A rate is the constant times each reactant's coverage, and a landing's is for one site at its dose's pressure. The bonds and the prefactor are rev-vdW-DF2's, and the prefactor goes with the electronic barrier at 300 °C. The lists of fastest steps rank only scissions, chosen transfers and desorption, and not additions or most other reverse steps, which may be faster.", "cycle": {"simulation": "rev-vdW-DF2's at 400 °C", "outcome": "no growth of Mo, with solid MoO2 favoured", "route": "A closed route for one unit of film, which doesn't run at any useful rate. It's pieced together from the commonest steps in any of that simulation's cycles, with a preference for taking up a co-reactant and for ordinary by-products.", "net": {"reaction": "MoOF4(g) + 3 CH3CH2OH(g) → Mo(s) + 3 CH3CHO(g) + H2O(g) + 4 HF(g)", "electronic energy, and free energy at 200, 300 and 400 °C with each gas at 1 bar, in eV": {"rev-vdW-DF2": [3.9, 0.75, 0.18, -0.4], "r²SCAN+rVV10": [4.33, 1.19, 0.61, 0.03], "optB88-vdW": [4.17, 1.02, 0.45, -0.13], "RPBE": [3.58, 0.44, -0.14, -0.72]}, "agreement": "The functionals disagree on the sign at 300 °C, where they differ by up to 0.75 eV, or 217% of its mean size.", "by_other_methods": {"about": "Enthalpy at 298 K, partly from measurement. The gases and the solid's free atoms are in each method, in Gaussians, with rev-vdW-DF2's vibrations. The atoms condense by their elements' measured enthalpies of sublimation (CRC Handbook, 2000), and a compound forms from its elements in rev-vdW-DF2. It has no spin–orbit coupling, whose lowering of a heavy atom would put deposition further downhill. No rate or simulation uses it. Against the tabulated enthalpies of 12 reductions of gaseous halides and oxides by H₂, the mean absolute error was 0.46 eV (20% of the mean size) in ωB97M-V, 0.55 (23%) in ωB97M(2) and 0.35 (15%) in CCSD(T). So ωB97M-V missed our pass mark (0.5 eV and 15%). On the 26 reactions by which the slabs' methods were checked, the mean absolute error was 0.72 eV (21% of the mean size) in ωB97M-V, 0.85 (25%) in ωB97M(2) and 0.32 (9.4%) in CCSD(T). On the 3 that burn ligands, the mean absolute error was 1.68 eV (2.7% of the mean size) in ωB97M-V, 1.68 (2.7%) in ωB97M(2) and 0.32 (2.1%) in CCSD(T) (on the 1 that gave a value). No scored case had Rh or Ir.", "enthalpy_at_25_°C_eV": {"CCSD(T)": 1.7, "ωB97M-V": 1.81, "ωB97M(2)": 2.39}}}, "doses": [{"dose": "MoOF4", "sum": "MoOF4(g) → Mo(s) + 4 F* + O*", "steps": [{"step": "MoOF4(g) → MoOF4*", "rev-vdW-DF2": [-3.61, 0.0, 3.8, 3.7, 3.7], "r²SCAN+rVV10": [-4.19, 0.0, 3.8, 3.7, 3.7], "optB88-vdW": [-3.7, 0.0, 3.8, 3.7, 3.7], "RPBE": [-2.01, 0.0, 3.8, 3.7, 3.7]}, {"step": "MoOF4* → MoOF3* + F*, with no saddle by assumption", "note": "Many starts of MoOF4* fell apart as they relaxed on the learned potential PET-MAD, so the simulation lets it split and rejoin with no saddle, beside any path that has one. DFT didn't test that.", "reaction_energy_eV": {"rev-vdW-DF2": -0.59, "r²SCAN+rVV10": -0.57, "optB88-vdW": -0.61, "RPBE": -0.79}}, {"step": "MoOF3* → MoOF2* + F*", "rev-vdW-DF2": [-0.16, 0.44, 8.0, 8.8, 9.4], "r²SCAN+rVV10": [-0.23, 0.38, 8.7, 9.4, 9.9], "optB88-vdW": [-0.16, 0.41, 8.3, 9.1, 9.6], "RPBE": [0.0, 0.64, 5.9, 7.0, 7.9], "bonds_at_the_saddle": "Mo–F 2.38 Å", "log10_prefactor": 12.7}, {"step": "MoOF2* → MoOF* + F*", "rev-vdW-DF2": [-0.32, 0.49, 7.6, 8.5, 9.1], "r²SCAN+rVV10": [-0.36, 0.48, 7.7, 8.6, 9.2], "optB88-vdW": [-0.32, 0.47, 7.8, 8.6, 9.2], "RPBE": [-0.27, 0.53, 7.1, 8.1, 8.8], "bonds_at_the_saddle": "Mo–F 2.51 Å", "log10_prefactor": 12.8}, {"step": "MoOF* → MoF* + O*", "rev-vdW-DF2": [-0.1, 0.67, 5.5, 6.8, 7.6], "r²SCAN+rVV10": [-0.15, 0.67, 5.6, 6.8, 7.7], "optB88-vdW": [-0.11, 0.65, 5.8, 7.0, 7.9], "RPBE": [-0.21, 0.56, 6.7, 7.7, 8.5], "bonds_at_the_saddle": "Mo–O 3.62 Å", "log10_prefactor": 12.7}, {"step": "MoF* → Mo* + F*", "rev-vdW-DF2": [0.16, 0.58, 6.5, 7.6, 8.3], "r²SCAN+rVV10": [0.12, 0.62, 6.1, 7.2, 8.0], "optB88-vdW": [0.13, 0.55, 6.8, 7.8, 8.5], "RPBE": [0.41, 0.72, 5.0, 6.3, 7.3], "bonds_at_the_saddle": "Mo–F 2.80 Å", "log10_prefactor": 12.7}, {"step": "Mo* → Mo(s)", "reaction_energy_eV": {"rev-vdW-DF2": -1.12, "r²SCAN+rVV10": -1.18, "optB88-vdW": -1.03, "RPBE": -0.99}}]}, {"dose": "CH3CH2OH", "sum": "3 CH3CH2OH(g) + 4 F* + O* → 3 CH3CHO(g) + H2O(g) + 4 HF(g)", "steps": [{"step": "CH3CH2OH(g) → CH3CH2OH*", "times": "3", "rev-vdW-DF2": [-0.92, 0.0, 5.1, 5.0, 5.0], "r²SCAN+rVV10": [-1.08, 0.0, 5.1, 5.0, 5.0], "optB88-vdW": [-0.96, 0.0, 5.1, 5.0, 5.0], "RPBE": [-0.14, 0.0, 2.3, 2.2, 2.2]}, {"step": "CH3CH2OH* + F* → CH3CH2O* + HF*", "times": "3", "rev-vdW-DF2": [0.07, 0.41, 9.3, 10.0, 10.5], "r²SCAN+rVV10": [0.16, 0.48, 8.5, 9.4, 9.9], "optB88-vdW": [0.11, 0.42, 9.2, 9.9, 10.4], "RPBE": [0.05, 0.43, 9.1, 9.8, 10.3], "bonds_at_the_saddle": "O–H 1.83 Å, H–F 0.97 Å", "log10_prefactor": 13.6}, {"step": "CH3CH2O* → CH3CHO* + H*", "times": "3", "rev-vdW-DF2": [-0.13, 0.8, 5.9, 7.1, 8.0], "r²SCAN+rVV10": [-0.21, 0.82, 5.8, 7.0, 7.9], "optB88-vdW": [-0.01, 0.89, 4.9, 6.3, 7.3], "RPBE": [0.03, 0.93, 4.6, 6.0, 7.0], "bonds_at_the_saddle": "C–H 1.56 Å", "log10_prefactor": 14.2}, {"step": "CH3CHO* → CH3CHO(g)", "times": "3", "rev-vdW-DF2": [2.13, 2.13, -4.5, -0.7, 2.0], "r²SCAN+rVV10": [2.4, 2.4, -7.4, -3.1, 0.0], "optB88-vdW": [2.1, 2.1, -4.2, -0.4, 2.3], "RPBE": [1.13, 1.13, 6.1, 8.1, 9.5], "log10_prefactor": 18.1}, {"step": "H* + O* → OH*", "rev-vdW-DF2": [1.12, 1.76, -4.9, -1.6, 0.7], "r²SCAN+rVV10": [1.17, 1.86, -5.9, -2.5, 0.0], "optB88-vdW": [1.12, 1.82, -5.4, -2.1, 0.3], "RPBE": [1.11, 1.74, -4.6, -1.4, 0.8], "bonds_at_the_saddle": "O–H 1.16 Å", "log10_prefactor": 13.9}, {"step": "HF* + OH* → H2O* + F*", "rev-vdW-DF2": [-0.24, 0.24, 10.1, 10.5, 10.9], "r²SCAN+rVV10": [-0.3, 0.27, 9.7, 10.2, 10.6], "optB88-vdW": [-0.28, 0.23, 10.2, 10.6, 11.0], "RPBE": [-0.29, 0.19, 10.6, 10.9, 11.2], "bonds_at_the_saddle": "O–H 3.01 Å, H–F 0.96 Å", "log10_prefactor": 12.6}, {"step": "H2O* → H2O(g)", "rev-vdW-DF2": [0.68, 0.68, 8.4, 9.4, 10.2], "r²SCAN+rVV10": [0.79, 0.79, 7.2, 8.5, 9.3], "optB88-vdW": [0.69, 0.69, 8.3, 9.4, 10.1], "RPBE": [0.29, 0.29, 12.5, 12.9, 13.1], "log10_prefactor": 15.4}, {"step": "F* + H* → HF*", "times": "2", "rev-vdW-DF2": [1.68, 1.78, -4.8, -1.6, 0.7], "r²SCAN+rVV10": [1.88, 1.99, -7.1, -3.4, -0.9], "optB88-vdW": [1.73, 1.84, -5.5, -2.2, 0.2], "RPBE": [1.46, 1.62, -3.2, -0.2, 1.9], "bonds_at_the_saddle": "F–H 1.16 Å", "log10_prefactor": 14.1}, {"step": "HF* → HF(g)", "times": "4", "rev-vdW-DF2": [0.32, 0.32, 10.9, 11.4, 11.7], "r²SCAN+rVV10": [0.41, 0.41, 9.9, 10.6, 11.0], "optB88-vdW": [0.32, 0.32, 10.8, 11.3, 11.6], "RPBE": [0.05, 0.05, 13.0, 13.1, 13.1], "log10_prefactor": 14.2}]}]}, "competing_reactions": {"fastest_steps_of_each_reactant_and_ligand": {"MoOF4*": [{"step": "MoOF4* → MoOF3* + F*, with no saddle by assumption", "values": "as above"}, {"step": "MoOF4* → MoF4* + O*", "rev-vdW-DF2": [-0.93, 0.13, 11.3, 11.6, 11.8], "r²SCAN+rVV10": [-0.98, 0.12, 11.4, 11.6, 11.8], "optB88-vdW": [-0.93, 0.12, 11.5, 11.7, 11.8], "RPBE": [-0.93, 0.1, 11.7, 11.9, 12.0], "bonds_at_the_saddle": "Mo–O 2.60 Å", "log10_prefactor": 12.7}, {"step": "MoOF4* → MoOF3* + F*", "rev-vdW-DF2": [-0.59, 0.18, 10.6, 10.9, 11.2], "r²SCAN+rVV10": [-0.57, 0.09, 11.5, 11.7, 11.8], "optB88-vdW": [-0.61, 0.17, 10.7, 11.0, 11.2], "RPBE": [-0.79, 0.37, 8.5, 9.2, 9.7], "bonds_at_the_saddle": "Mo–F 2.42 Å", "log10_prefactor": 12.5}, {"step": "MoOF4* → MoOF4(g)", "rev-vdW-DF2": [3.61, 3.61, -20.1, -13.5, -8.9], "r²SCAN+rVV10": [4.19, 4.19, -26.3, -18.6, -13.3], "optB88-vdW": [3.7, 3.7, -21.1, -14.4, -9.7], "RPBE": [2.01, 2.01, -3.1, 0.5, 3.0], "log10_prefactor": 18.2}], "CH3CH2OH*": [{"step": "CH3CH2OH* + O* → CH3CH2O* + OH*", "rev-vdW-DF2": [-0.49, 0.15, 12.2, 12.2, 12.3], "r²SCAN+rVV10": [-0.55, 0.14, 12.2, 12.3, 12.3], "optB88-vdW": [-0.51, 0.16, 12.1, 12.2, 12.2], "RPBE": [-0.3, 0.28, 10.7, 11.1, 11.3], "bonds_at_the_saddle": "O–H 1.23 Å, H–O 1.19 Å", "log10_prefactor": 13.6}, {"step": "CH3CH2OH* → CH3CH2O* + H*", "rev-vdW-DF2": [-1.61, 0.24, 12.0, 12.2, 12.3], "r²SCAN+rVV10": [-1.72, 0.26, 11.8, 12.0, 12.2], "optB88-vdW": [-1.63, 0.26, 11.7, 12.0, 12.1], "RPBE": [-1.41, 0.29, 11.5, 11.7, 11.9], "bonds_at_the_saddle": "O–H 1.19 Å", "log10_prefactor": 14.3}, {"step": "CH3CH2OH* + F* → CH3CH2O* + HF*", "values": "as above"}, {"step": "CH3CH2OH* → CH3CH2OH(g)", "rev-vdW-DF2": [0.92, 0.92, 7.4, 9.0, 10.1], "r²SCAN+rVV10": [1.08, 1.08, 5.8, 7.7, 8.9], "optB88-vdW": [0.96, 0.96, 7.0, 8.7, 9.8], "RPBE": [0.14, 0.14, 13.0, 13.1, 13.1], "log10_prefactor": 17.1}]}, "the_precursor_alone": {"about": "One dose and purge of the precursor on the clean face at 400 °C, in rev-vdW-DF2's simulation.", "gases_given_off_less_taken_up_per_nm2": {"MoOF4(g)": -6.8, "MoF5(g)": 2.8, "MoO2F2(g)": 0.8, "MoOF3(g)": 0.39, "MoF4(g)": 0.15}, "left_on_each_nm2": {"F*": 9.5, "O*": 4.8}, "doubt": "For its gases to leave at 400 °C, the model's crowding has to weaken their binding: MoF5's by at least 1.3 eV, MoO2F2's by at least 1.5 eV and MoOF3's by at least 1.5 eV. On a real face they may stay, or react in another way.", "one_of_its_routes": "MoOF4(g) → 1/5 Mo(s) + 4/5 MoF5(g) + O*", "steps": [{"step": "MoOF4(g) → MoOF4*", "values": "as above"}, {"step": "MoOF4* → MoF4* + O*", "times": "4/5", "values": "as above"}, {"step": "MoOF4* → MoOF3* + F*, with no saddle by assumption", "times": "1/5", "values": "as above"}, {"step": "MoOF3* → MoF3* + O*", "times": "1/5", "rev-vdW-DF2": [-0.43, 0.38, 8.9, 9.6, 10.1], "r²SCAN+rVV10": [-0.48, 0.34, 9.3, 9.9, 10.3], "optB88-vdW": [-0.42, 0.37, 9.0, 9.6, 10.1], "RPBE": [-0.37, 0.45, 8.1, 8.9, 9.5], "bonds_at_the_saddle": "Mo–O 2.86 Å", "log10_prefactor": 12.9}, {"step": "MoF3* → MoF2* + F*", "times": "1/5", "rev-vdW-DF2": [-0.44, 0.35, 9.0, 9.7, 10.1], "r²SCAN+rVV10": [-0.51, 0.34, 9.2, 9.8, 10.2], "optB88-vdW": [-0.47, 0.33, 9.2, 9.8, 10.3], "RPBE": [-0.25, 0.53, 7.1, 8.1, 8.8], "bonds_at_the_saddle": "Mo–F 2.26 Å", "log10_prefactor": 12.8}, {"step": "MoF2* → MoF* + F*", "times": "1/5", "rev-vdW-DF2": [0.3, 0.93, 4.0, 5.7, 6.9], "r²SCAN+rVV10": [0.25, 0.94, 3.9, 5.6, 6.8], "optB88-vdW": [0.3, 0.93, 4.0, 5.7, 7.0], "RPBE": [0.15, 0.79, 5.5, 6.9, 8.0], "bonds_at_the_saddle": "Mo–F 2.29 Å", "log10_prefactor": 13.9}, {"step": "MoF* → Mo* + F*", "times": "1/5", "values": "as above"}, {"step": "MoF4* + F* → MoF5*, with no saddle by assumption", "times": "4/5", "note": "Many starts of MoF5* fell apart as they relaxed on the learned potential PET-MAD, so the simulation lets it split and rejoin with no saddle, beside any path that has one. DFT didn't test that.", "reaction_energy_eV": {"rev-vdW-DF2": 0.63, "r²SCAN+rVV10": 0.6, "optB88-vdW": 0.64, "RPBE": 0.44}}, {"step": "MoF5* → MoF5(g)", "times": "4/5", "rev-vdW-DF2": [4.0, 4.0, -23.3, -16.0, -11.0], "r²SCAN+rVV10": [4.52, 4.52, -28.8, -20.6, -14.8], "optB88-vdW": [4.08, 4.08, -24.1, -16.7, -11.6], "RPBE": [2.62, 2.62, -8.6, -3.9, -0.6], "log10_prefactor": 19.2}, {"step": "Mo* → Mo(s)", "times": "1/5", "values": "as above"}]}, "by_thermodynamics": {"about": "Each reactant's most favourable overall reaction by itself or with the film, whatever its rate, among the calculated solids and this network's gases, by rev-vdW-DF2's free energy at 300 °C.", "MoOF4": "none", "CH3CH2OH": {"reaction": "9/2 Mo(s) + CH3CH2OH(g) → 2 Mo2C(s) + 1/2 MoO2(s) + 3 H2(g)", "electronic energy, and free energy at 200, 300 and 400 °C with each gas at 1 bar, in eV": {"rev-vdW-DF2": [-1.44, -2.97, -3.15, -3.34], "r²SCAN+rVV10": [-1.17, -2.7, -2.88, -3.07], "optB88-vdW": [-1.52, -3.05, -3.23, -3.42], "RPBE": [-0.39, -1.92, -2.1, -2.29]}, "agreement": "The functionals agree on the sign at 300 °C, where they differ by up to 1.13 eV, or 40% of its mean size."}}, "decomposition_in_the_gas": {"method": "Single points in Gaussian bases in our DFT code, on PBE0-D3(BJ) structures, for the single steps that a search with the learned potential OrbMol-v2 found likeliest. Saddles have transition-state theory's rates, and bonds that break without one a ceiling, from rejoining at every collision. The rates are for 10 Pa of the vapour in 100 Pa of N2, and are forward ones alone, so less is lost where the products rejoin. Surfaces, chains and routes of several steps aren't counted, and can be far faster. Against 5 measured rates of silanes' and aluminium alkyls' eliminations at high pressure, the rates were off by a mean factor of 18.1 in ωB97M-V, 19.8 in PBE0-D3(BJ) and 86.0 in r²SCAN-D4. As free-energy barriers, in ωB97M-V, 8 differences between them of over 0.2 eV (0.68 on average) were 29% off, and 100% had the right sign. So ωB97M-V missed our pass mark (tenfold, with differences under 50% off and 85% right in sign). No transition metal's rate was checked, nor the slowing at low pressure. These rates aren't in the simulation.", "MoOF4": {"fastest_at_400_°C": "MoOF4 → MoOF3 + F", "log10 of a ceiling on the calculated channels' forward rate per second at 200, 300 and 400 °C": {"ωB97M-V": [-27.2, -19.4, -14.2], "PBE0-D3(BJ)": [-27.4, -19.6, -14.3], "r²SCAN-D4": [-32.3, -23.6, -17.5], "ωB97M(2)": [-28.7, -20.7, -15.2], "CCSD(T)": [-27.8, -19.9, -14.6]}}, "CH3CH2OH": {"fastest_at_400_°C": "CH3CH2OH → C2H4 + H2O", "log10 of the calculated channels' forward rate per second at 200, 300 and 400 °C": {"ωB97M-V": [-16.4, -11.2, -7.5], "PBE0-D3(BJ)": [-16.1, -10.9, -7.2], "r²SCAN-D4": [-14.7, -9.7, -6.2], "ωB97M(2)": [-16.9, -11.6, -7.8], "CCSD(T)": [-17.1, -11.8, -7.9]}}}}, "simulated_growth": {"about": "Simulated every 25 °C. Growth is the metal's atoms a nm² in the last cycle, and counts from 0.15. It's unlimited, as in chemical vapour deposition, if it's over 30 or if a dose of the precursor by itself still deposits over a quarter as much after 200 to 1,900 s of it, on the shared steps, which lack any traps or routes that this cycle's add. That deposit may then still be changing, by tenfold or more. What one reactant deposits otherwise is named at about that share, and etching is a net loss of the metal. Such rates assume an endless supply of gas. Self-limited growth needn't be saturated, since the cycle may clear the residues that stop a reactant by itself. A window is where growth is self-limited, the metal's share of the deposit is within 9 at.% of the film's, the precursor doesn't go on depositing with its residues, and no foreign solid is named. One is named only if it's favoured at the end of every dose (in unlimited growth, of the precursor's), among the elements and the incomplete set of compounds, nearly all binary, that were calculated. The face also has to hold over one atom a nm² of each of its foreign elements, even if only in whole ligands, so a solid may be favoured within a window too. Of several, the one that gains most for each of its atoms is named, though another may be more stable. All four functionals put every checked deposition from a halide, a carbonyl or RuO4 too far uphill, by about half of its enthalpy's mean size, so a lack of growth, or etching, may be false even where they agree.", "doubt": "Up to 400 °C the film is etched as MoF4 in only some functionals (400 °C in RPBE), so that may be their error. Near or below the simulated amounts of O*, DFT's layers rebuild the face or react, so their saturation is unsure, and a real face may go on reacting.", "rev-vdW-DF2": {"outcomes": {"50 °C": "no growth of Mo", "75 to 500 °C": "no growth of Mo, with solid MoO2 favoured", "525 to 650 °C": "no growth of Mo, with solid C favoured"}, "°C": [100, 150, 200, 250, 300, 350, 400], "Mo in a cycle": [0, 0, 0, 0, 0, 0, 0], "Mo from the precursor alone": [0, 0, 0, 0, 0, 0, 0], "at_400_°C_where_the_cycles_give_no_growth": {"left_on_each_nm2": {"F*": 9.5, "O*": 4.8}}}, "r²SCAN+rVV10": {"outcomes": {"50 °C": "no growth of Mo", "75 to 400 °C": "no growth of Mo, with solid MoF3 favoured", "425 to 650 °C": "no growth of Mo, with solid MoO2 favoured"}, "°C": [100, 150, 200, 250, 300, 350, 400], "Mo in a cycle": [0, 0, 0, 0, 0, 0, 0], "Mo from the precursor alone": [0, 0, 0, 0, 0, 0, 0], "at_400_°C_where_the_cycles_give_no_growth": {"left_on_each_nm2": {"F*": 11, "O*": 4.2}}}, "optB88-vdW": {"outcomes": {"50 to 525 °C": "no growth of Mo, with solid MoO2 favoured", "550 to 650 °C": "no growth of Mo, with solid C favoured"}, "°C": [100, 150, 200, 250, 300, 350, 400], "Mo in a cycle": [0, 0, 0, 0, 0, 0, 0], "Mo from the precursor alone": [0, 0, 0, 0, 0, 0, 0], "still_changing_in_the_last_cycle": "550 °C", "at_400_°C_where_the_cycles_give_no_growth": {"left_on_each_nm2": {"F*": 11, "O*": 3.6}}}, "RPBE": {"outcomes": {"50 to 250 °C": "no growth of Mo", "275 to 325 °C": "no growth of Mo, with solid MoF3 favoured", "350 to 375 °C": "no growth of Mo", "400 to 425 °C": "etching, with solid Mo2C favoured", "450 to 575 °C": "etching, with solid C favoured", "600 to 625 °C": "etching, with solid Mo2C favoured", "650 °C": "etching"}, "°C": [100, 150, 200, 250, 300, 350, 400], "Mo in a cycle": [0, 0, 0, 0, 0, 0, -0.77], "Mo from the precursor alone": [0, 0, 0, 0, 0, 0, 0], "still_changing_in_the_last_cycle": "525 to 550 °C", "at_375_°C_where_the_cycles_give_no_growth": {"left_on_each_nm2": {"F*": 12, "O*": 2.8}}}, "rev-vdW-DF2, if every adsorbate crowds every other": {"50 °C": "no growth of Mo", "75 to 525 °C": "no growth of Mo, with solid MoO2 favoured", "550 °C": "no growth of Mo, with solid C favoured", "575 °C": "no growth of Mo", "600 to 650 °C": "no growth of Mo, with solid C favoured"}, "rev-vdW-DF2, if a metal atom can join or leave the film with one halogen, as at a kink": {"50 °C": "no growth of Mo", "75 to 475 °C": "no growth of Mo, with solid MoO2 favoured", "500 to 650 °C": "no growth of Mo, with solid C favoured"}}, "one_simulated_cycle": {"about": "Cycle 100 of rev-vdW-DF2's simulation at 400 °C, on each nm². Only the largest amounts are given.", "doses": [{"dose": "MoOF4", "gases_given_off_less_taken_up": {}, "left_after_its_purge": {"F*": 9.5, "O*": 4.8}}, {"dose": "CH3CH2OH", "gases_given_off_less_taken_up": {}, "left_after_its_purge": {"F*": 9.5, "O*": 4.8}}]}, "simulated_window_up_to_400_°C": {"rev-vdW-DF2": "none", "r²SCAN+rVV10": "none", "optB88-vdW": "none", "RPBE": "none", "agreement": "No functional has one.", "rev-vdW-DF2, if every adsorbate crowds every other": "none", "rev-vdW-DF2, if a metal atom can join or leave the film with one halogen, as at a kink": "none"}}